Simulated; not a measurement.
{"formula": "Mn12Zn4CN3", "space_group": "P4/mmm", "property": "magnetic ground state among collinear orders", "method": {"name": "r²SCAN", "program": "dft", "known_error": "On metals of V to Ni other than oxides and halides in our tests, it told rightly whether a magnet has a net moment or is an antiferromagnet in 82 of 96, made strong magnets' net moments 14% too large on average, and gave moments to 13 of 22 that have no magnetic order. Its competing phases and elements may have used any of our builds. Put on one zero, their energies agreed within 0.13 meV per atom in nine of ten, but about one magnetic run in fifty ended in another state."}, "notes": ["The moments are spins alone, and a site's is that within a sphere whose radius is about 0.4 of its atom's shortest bond.", "A label such as Mn1 counts that element's sites, in the structure's order.", "Moments that are too large can reverse the polarisation's sign, as they do in iron.", "In our tests r²SCAN made most magnetic metals' net moments too large, a few by over half. A weak moment can be several times too large, and even a large one may not be real.", "r²SCAN's large moments on Mn made several metals' volumes over 5% too large in our tests."], "caution": "Some of these results are doubtful; see the notes after them.", "structure": {"cell": {"a": 3.982, "c": 15.638}, "sites": [["Mn", "2e", 0, 0.5, 0.5], ["Mn", "2f", 0, 0.5, 0], ["Mn", "2g", 0, 0, 0.1256], ["Mn", "2g", 0, 0, 0.3749], ["Mn", "4i", 0, 0.5, 0.2466], ["Zn", "2h", 0.5, 0.5, 0.1194], ["Zn", "2h", 0.5, 0.5, 0.3748], ["C", "1a", 0, 0, 0], ["N", "1b", 0, 0, 0.5], ["N", "2g", 0, 0, 0.2485]], "relaxed_in": "r²SCAN", "starting_structure": "a calculated one from the Materials Project"}, "values": {"magnetic_order": "ferrimagnetic", "kind_of_order_is_decided_in_this_method": false, "net_moment_μB_per_formula_unit": 14.89, "magnetisation_T": 0.7, "site_moments_μB": {"Mn1": 3.11, "Mn2": -3.01, "Mn3": -2.83, "Mn4": 3.08, "Mn5": 3.19, "Zn1": 0.05, "Zn2": -0.19, "C": 0.23, "N1": -0.05, "N2": -0.04}, "spin_polarisation_at_fermi_level_percent": -46, "list_of_orders": [{"order": "the ground state's order (spins opposed in none of the Mn1–Mn4 pairs at 2.80 Å, all of the Mn3–Mn5 pairs at 2.80 Å, none of the Mn4–Mn5 pairs at 2.81 Å, none of the bridged Mn4–Mn4 pairs at 3.95 Å, none of the bridged Mn1–Mn1 pairs at 3.96 Å and all of the Mn3–Mn4 pairs at 3.97 Å)", "energy_meV_per_magnetic_atom": -2.1}, {"order": "spins opposed in none of the Mn1–Mn4 pairs at 2.80 Å, all of the Mn3–Mn5 pairs at 2.80 Å, all of the Mn4–Mn5 pairs at 2.81 Å, none of the bridged Mn4–Mn4 pairs at 3.95 Å, none of the bridged Mn1–Mn1 pairs at 3.96 Å and none of the Mn3–Mn4 pairs at 3.97 Å", "energy_meV_per_magnetic_atom": -0.9}, {"order": "spins opposed in half of the Mn1–Mn4 pairs at 2.80 Å, half of the Mn3–Mn5 pairs at 2.80 Å, none of the Mn4–Mn5 pairs at 2.81 Å, all of the bridged Mn4–Mn4 pairs at 3.95 Å, none of the bridged Mn1–Mn1 pairs at 3.96 Å and half of the Mn3–Mn4 pairs at 3.97 Å", "energy_meV_per_magnetic_atom": -0.8}, {"order": "parallel spins", "energy_meV_per_magnetic_atom": 0}, {"order": "spins opposed in half of the Mn1–Mn4 pairs at 2.80 Å, half of the Mn3–Mn5 pairs at 2.80 Å, half of the Mn4–Mn5 pairs at 2.81 Å, all of the bridged Mn4–Mn4 pairs at 3.95 Å, all of the bridged Mn1–Mn1 pairs at 3.96 Å and all of the Mn3–Mn4 pairs at 3.97 Å", "energy_meV_per_magnetic_atom": 68}]}, "ground_state": {"method": "r²SCAN", "program": "dft", "energy_above_hull_meV_per_atom": 0}, "notes_on_the_results": {"notes": ["By their coarse meshes of k-points, the list's energies can be several meV off.", "The polarisation is averaged over about 0.1 eV, and is negative since it favours the minority spin.", "The magnetic order is undecided, since the lowest states are too close to rank with confidence. One of them has a net moment of 12.0 μB per formula unit, and the values are for another. Spins are opposed in all of the Mn3–Mn5 pairs at 2.75 Å and in none of the Mn1–Mn4 pairs at 2.79 Å. The pairs that N bridges at over 140° are Mn–N–Mn at 3.90 Å (180°), 2/3 opposed; and Mn–N–Mn at 3.98 Å (178 to 180°), all parallel.", "This is the lowest state found from 86 collinear starts. The list's distances and energies, per Mn, are from rougher runs with fewer k-points, on the structure relaxed from parallel spins. With the two compared states relaxed and with the full k-points, this state lies 10.8 meV per Mn below parallel spins. The list leaves out further states, from +1.4 up."]}}